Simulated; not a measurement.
{"material": "Zr₂Ag on ZnO(10-10)", "family": "contacts to zinc oxide and gallium oxide", "design": {"semiconductor": "ZnO", "face": "(10-10)", "contact": "Zr2Ag"}, "name": "Zr₂Ag on ZnO(10-10)", "semiconductor": "ZnO", "semiconductor_face": "(10-10)", "contact": "Zr2Ag", "contact_structure": "relaxed from COD 1509570", "contact_space_group": "I4/mmm", "spin": "none, so any magnetic order is left out", "terminating_element": null, "segregated_element": null, "method": "Periodic cells of alternating semiconductor and contact, each with two interfaces and its own orientation of the contact, which takes the strain. The learned potential PET-MAD chose each cell's endings and arrangement. Our DFT code then relaxed all but the semiconductor's middle in r²SCAN (PAW, 480 eV). A barrier joins r²SCAN's Fermi level to the bulk's HSE06 band edges through the electrostatic potential in that middle, with spin–orbit coupling in the valence edge. It and the interface energy are means of the cell's two interfaces. The interface energy is against the bulk semiconductor and the strained contact, whose strain energy is the learned potential's, at the chemical potentials given, which are in the middle of any range that is left free, and against the pure element for any added atoms. That with no reservoir has each cell at the potentials that favour it least, of those that the two crystals allow. A relaxation has settled once its forces are under 0.12 eV/Å and the next step promises under 0.03 eV, or once they are under 0.35 eV/Å and two steps have gained under 0.03 eV.", "check_against_measurements": {"summary": "This method failed its comparison with measurements on such contacts. Against published electron barriers of 28 contacts on ZnO and β-Ga₂O₃, it was 0.57 eV off (root mean square), and 0.28 eV too low on average. The difference between two contacts was 0.75 eV off, which is worse than the 0.25 eV of predicting none, as it makes barriers vary with the metal far more than measured ones do. Compounds and interface energies are unchecked. That comparison came before the search was made to favour stoichiometric faces, and a rerun of most of its cases was still worse than predicting none. The calculated gaps of ZnO and β-Ga₂O₃ are only 2.50 and 4.19 eV, against a measured 3.35 (as quoted in Allen's thesis, University of Canterbury, 2008) and 4.88 (as quoted by Mock et al., Physical Review B 96, 245205, 2017), so hole barriers are probably too low. So these values are this method's, and aren't known to be a real contact's.", "properties": {}}, "notes": ["every interface is clean and at 0 K; the search lets the outer 3 to 4 Å of each crystal mix, which for a reactive metal can take up most or all of the contact, as that may be only 11 Å thick", "the search is short and can miss the lowest arrangement, and the barriers have no image lowering or band bending", "the k-mesh is shifted to leave out the zone's centre, so states at a band's very edge aren't sampled; a negative barrier means that the Fermi level lies in the band, and its size is rough", "VASP supplied the band edges' small steps from the k-mesh to the true extrema, and the spin–orbit shift", "in choosing the cells, any more or less O than a stoichiometric face has was priced at whichever end of the semiconductor's range of chemical potentials favours it least"], "caution": "Some of these results are doubtful; see the notes after them.", "electron_barrier_eV": -0.35, "hole_barrier_eV": 2.85, "hse06_band_gap_eV": 2.5, "interface_energy_J_per_m2": -3.42, "interface_energy_with_no_reservoir_J_per_m2": -2.4, "values_are": "means over the cells", "cells_without_a_result": 0, "barrier_standard_error_eV": 0.32, "barrier_standard_error_is": "from the difference between a cell's two interfaces", "chemical_potentials_against_the_elements_eV": {"Zn": -1.64, "O": -1.64, "Zr": -0.08, "Ag": -0.16}, "cells": [{"contact_face": "(101)", "contact_strains_percent": [6.9, 4.0], "area_angstrom2": 67.7, "formula": "Ag12O64Zn59Zr30", "electron_barrier_eV": -0.35, "hole_barrier_eV": 2.85, "interface_energy_J_per_m2": -3.42, "rough_electron_barriers_at_the_semiconductors_upper_and_lower_faces_from_the_field_in_its_middle_eV": [-0.03, -0.67], "k_mesh": [4, 4, 1], "largest_force_eV_per_angstrom": 0.082, "relaxation_settled": true, "thickest_mixed_layer_angstrom": 3.8, "contact_atoms": 42, "contact_atoms_over_3.6_angstrom_from_the_semiconductors": 10, "structure_from_the_learned_potential": {"lattice_angstrom": [[6.478, 5.226, 0.0], [-6.478, 5.226, 0.0], [2.549, 2.216, 35.164]], "species": ["Zr", "Zr", "Zr", "Ag", "Ag", "Ag", "Zn", "Zn", "O", "Zr", "Zr", "Zr", "Zn", "Zr", "Zr", "O", "O", "O", "Zn", "O", "O", "O", "Zn", "Zn", "Zr", "Zn", "O", "O", "Zn", "Zn", "O", "O", "Zn", "O", "O", "Zn", "O", "O", "Zn", "Zn", "Zn", "Zn", "O", "Zn", "O", "Zn", "O", "Zn", "O", "Zn", "O", "Zn", "O", "Zn", "O", "Zn", "O", "Zn", "O", "Zn", "O", "Zn", "O", "Zn", "O", "Zn", "O", "Zn", "O", "Zn", "O", "Zn", "O", "Zn", "O", "Zn", "O", "Zn", "O", "Zn", "O", "Zn", "O", "Zn", "O", "Zn", "O", "Zn", "O", "Zn", "O", "Zn", "O", "Zn", "O", "Zn", "O", "Zn", "O", "Zn", "O", "Zn", "O", "Zn", "O", "Zn", "Zn", "Zn", "Zn", "O", "O", "O", "O", "Zn", "O", "Zn", "O", "O", "O", "Zn", "Zn", "Zn", "Zn", "O", "Zn", "Zn", "O", "O", "Zr", "O", "Zr", "Zr", "Zr", "O", "Zn", "O", "Zr", "O", "Zr", "Ag", "Ag", "Ag", "Zr", "Zr", "O", "Zr", "O", "Zr", "Zr", "Zr", "Ag", "Ag", "Ag", "Zr", "Zr", "Zr", "Zr", "Zr", "Zr", "Ag", "Ag", "Ag", "Zr", "Zr", "Zr"], "cartesian_positions_angstrom": [[-0.064, 8.911, -14.153], [-0.112, 2.32, -14.182], [0.201, 5.579, -14.08], [-2.287, 7.018, -13.206], [-2.367, 4.238, -13.282], [-1.519, 2.34, -11.623], [-6.304, 5.629, -12.194], [-2.398, 10.861, -13.277], [0.979, 5.562, -12.147], [1.848, 3.661, -11.857], [1.823, 7.459, -11.893], [-3.803, 5.667, -10.985], [-1.633, 8.962, -11.709], [0.337, 2.058, -9.375], [-0.592, 5.517, -10.684], [0.609, 4.027, -10.088], [0.39, 7.169, -10.173], [-4.299, 3.687, -10.437], [3.858, 5.564, -10.144], [-0.814, 10.836, -8.914], [-2.266, 5.62, -9.614], [-4.835, 5.662, -9.098], [-2.76, 2.767, -9.408], [3.344, 3.039, -9.564], [0.311, 9.201, -9.533], [3.216, 5.243, -7.69], [0.058, 8.562, -7.544], [0.03, 3.048, -7.516], [-0.014, 4.984, -7.206], [-0.107, 10.512, -6.971], [-3.219, 3.295, -7.583], [3.289, 3.187, -7.566], [-3.308, 5.298, -7.631], [1.598, 5.814, -6.62], [4.643, 5.86, -6.393], [1.761, 2.588, -6.488], [-4.833, 5.854, -6.424], [-1.635, 5.821, -6.631], [-1.573, 7.808, -6.617], [-1.72, 2.583, -6.508], [1.666, 7.8, -6.615], [1.633, 5.266, -4.662], [1.621, 3.28, -4.69], [-1.63, 5.26, -4.664], [-1.613, 3.278, -4.698], [4.834, 5.165, -4.559], [-1.608, 8.42, -4.74], [-4.84, 5.168, -4.577], [1.622, 8.42, -4.745], [0.0, 2.62, -3.74], [0.0, 0.64, -3.74], [-3.239, 2.62, -3.74], [3.239, 5.866, -3.74], [3.239, 2.62, -3.74], [-3.239, 5.866, -3.74], [0.0, 7.846, -3.74], [0.0, 5.866, -3.74], [3.239, 5.233, -1.87], [3.239, 3.253, -1.87], [0.0, 5.233, -1.87], [0.0, 3.253, -1.87], [0.0, 0.008, -1.87], [0.0, 8.479, -1.87], [-3.239, 5.233, -1.87], [-3.239, 3.253, -1.87], [1.619, 2.62, -0.935], [-4.858, 5.866, -0.935], [-1.619, 2.62, -0.935], [4.858, 5.866, -0.935], [-1.619, 7.846, -0.935], [-1.619, 5.866, -0.935], [1.619, 7.846, -0.935], [1.619, 5.866, -0.935], [4.858, 5.233, 0.935], [-1.619, 8.479, 0.935], [1.619, 5.233, 0.935], [1.619, 3.253, 0.935], [-4.858, 5.233, 0.935], [1.619, 8.479, 0.935], [-1.619, 5.233, 0.935], [-1.619, 3.253, 0.935], [3.239, 2.62, 1.87], [-3.239, 5.866, 1.87], [0.0, 2.62, 1.87], [0.0, 0.64, 1.87], [0.0, 7.846, 1.87], [0.0, 5.866, 1.87], [-3.239, 2.62, 1.87], [3.239, 5.866, 1.87], [0.0, 0.008, 3.74], [0.0, 8.479, 3.74], [3.239, 5.233, 3.74], [3.239, 3.253, 3.74], [-3.239, 5.233, 3.74], [-3.239, 3.253, 3.74], [0.0, 5.233, 3.74], [0.0, 3.253, 3.74], [-1.608, 7.856, 4.667], [-1.629, 5.88, 4.66], [1.608, 2.612, 4.614], [-4.854, 5.858, 4.684], [1.615, 7.831, 4.65], [1.627, 5.859, 4.682], [-1.618, 2.624, 4.665], [4.865, 5.866, 4.676], [-1.638, 5.22, 6.482], [4.923, 5.21, 6.5], [-4.86, 5.202, 6.518], [1.653, 5.244, 6.549], [1.559, 3.265, 6.486], [1.6, 8.453, 6.548], [-1.617, 3.246, 6.577], [-1.611, 8.445, 6.61], [-3.33, 7.751, 7.251], [-0.005, 5.86, 7.368], [3.228, 7.87, 7.435], [-3.255, 5.799, 7.529], [3.3, 5.903, 7.435], [0.044, 0.67, 7.484], [0.011, 2.643, 7.506], [0.071, 7.888, 7.683], [-0.62, 5.616, 9.172], [0.106, 10.16, 9.217], [2.8, 3.27, 9.14], [3.906, 5.407, 9.195], [-3.294, 5.388, 9.516], [-0.04, 3.472, 9.375], [-3.227, 3.093, 9.456], [-1.855, 8.019, 9.877], [1.796, 5.912, 10.157], [1.472, 7.862, 10.554], [-1.588, 3.081, 10.734], [1.602, 4.008, 10.632], [4.325, 6.623, 11.564], [-4.836, 5.942, 11.406], [-0.424, 7.866, 11.632], [5.358, 4.961, 11.712], [-0.212, 4.378, 11.792], [-1.657, 5.999, 12.024], [2.907, 2.857, 12.93], [-3.715, 4.03, 12.994], [2.558, 6.154, 13.154], [0.216, 7.842, 13.828], [-5.755, 6.166, 14.162], [-0.615, 9.807, 13.68], [0.342, 4.352, 13.883], [-0.536, 2.452, 13.67], [4.274, 4.465, 15.059], [-2.087, 2.575, 15.015], [-2.131, 6.047, 15.009], [-4.581, 4.131, 16.033], [2.047, 2.731, 16.087], [1.694, 6.187, 16.012], [-0.471, 4.333, 17.085], [-0.644, 7.866, 17.068], [-0.429, 0.868, 17.152], [3.43, 4.473, 18.071], [-2.93, 2.566, 18.052], [-3.084, 6.018, 18.019], [0.985, 9.366, 19.072], [1.13, 2.618, 19.127], [0.913, 6.284, 19.032], [-1.311, 4.418, 20.098], [-1.643, 7.853, 20.199], [5.209, 6.012, 20.13]]}, "structure_relaxed_in_r2scan": {"lattice_angstrom": [[6.478, 5.226, 0.0], [-6.478, 5.226, 0.0], [2.503, 2.232, 35.145]], "species": ["Zr", "Zr", "Zr", "Ag", "Ag", "Ag", "Zn", "Zn", "O", "Zr", "Zr", "Zr", "Zn", "Zr", "Zr", "O", "O", "O", "Zn", "O", "O", "O", "Zn", "Zn", "Zr", "Zn", "O", "O", "Zn", "Zn", "O", "O", "Zn", "O", "O", "Zn", "O", "O", "Zn", "Zn", "Zn", "Zn", "O", "Zn", "O", "Zn", "O", "Zn", "O", "Zn", "O", "Zn", "O", "Zn", "O", "Zn", "O", "Zn", "O", "Zn", "O", "Zn", "O", "Zn", "O", "Zn", "O", "Zn", "O", "Zn", "O", "Zn", "O", "Zn", "O", "Zn", "O", "Zn", "O", "Zn", "O", "Zn", "O", "Zn", "O", "Zn", "O", "Zn", "O", "Zn", "O", "Zn", "O", "Zn", "O", "Zn", "O", "Zn", "O", "Zn", "O", "Zn", "O", "Zn", "O", "Zn", "Zn", "Zn", "Zn", "O", "O", "O", "O", "Zn", "O", "Zn", "O", "O", "O", "Zn", "Zn", "Zn", "Zn", "O", "Zn", "Zn", "O", "O", "Zr", "O", "Zr", "Zr", "Zr", "O", "Zn", "O", "Zr", "O", "Zr", "Ag", "Ag", "Ag", "Zr", "Zr", "O", "Zr", "O", "Zr", "Zr", "Zr", "Ag", "Ag", "Ag", "Zr", "Zr", "Zr", "Zr", "Zr", "Zr", "Ag", "Ag", "Ag", "Zr", "Zr", "Zr"], "cartesian_positions_angstrom": [[-0.056, 8.906, -14.118], [-0.083, 2.349, -14.162], [0.181, 5.592, -14.063], [-2.298, 7.049, -13.223], [-2.353, 4.228, -13.294], [-1.458, 2.403, -11.576], [-6.324, 5.634, -12.16], [-2.372, 10.91, -13.196], [0.887, 5.596, -12.149], [1.866, 3.702, -11.841], [1.955, 7.384, -11.894], [-3.778, 5.723, -11.048], [-1.66, 8.966, -11.689], [0.37, 2.049, -9.387], [-0.553, 5.543, -10.603], [0.637, 4.032, -10.065], [0.474, 7.178, -10.157], [-4.22, 3.708, -10.519], [3.853, 5.576, -10.147], [-0.791, 10.826, -8.971], [-2.261, 5.751, -9.605], [-4.793, 5.675, -9.095], [-2.795, 2.69, -9.342], [3.427, 3.0, -9.594], [0.391, 9.205, -9.593], [3.181, 5.273, -7.739], [0.06, 8.59, -7.573], [0.028, 3.034, -7.513], [-0.023, 4.965, -7.202], [-0.124, 10.522, -7.025], [-3.234, 3.335, -7.548], [3.271, 3.176, -7.611], [-3.304, 5.331, -7.667], [1.578, 5.822, -6.615], [4.629, 5.858, -6.415], [1.762, 2.59, -6.485], [-4.851, 5.861, -6.429], [-1.632, 5.836, -6.63], [-1.572, 7.83, -6.654], [-1.73, 2.584, -6.511], [1.645, 7.814, -6.628], [1.635, 5.272, -4.678], [1.624, 3.285, -4.68], [-1.634, 5.268, -4.684], [-1.613, 3.282, -4.689], [4.831, 5.169, -4.59], [-1.611, 8.419, -4.748], [-4.841, 5.17, -4.603], [1.621, 8.419, -4.734], [0.0, 2.62, -3.74], [0.0, 0.64, -3.74], [-3.239, 2.62, -3.74], [3.239, 5.866, -3.74], [3.239, 2.62, -3.74], [-3.239, 5.866, -3.74], [0.0, 7.846, -3.74], [0.0, 5.866, -3.74], [3.239, 5.233, -1.87], [3.239, 3.253, -1.87], [0.0, 5.233, -1.87], [0.0, 3.253, -1.87], [0.0, 0.008, -1.87], [0.0, 8.479, -1.87], [-3.239, 5.233, -1.87], [-3.239, 3.253, -1.87], [1.619, 2.62, -0.935], [-4.858, 5.866, -0.935], [-1.619, 2.62, -0.935], [4.858, 5.866, -0.935], [-1.619, 7.846, -0.935], [-1.619, 5.866, -0.935], [1.619, 7.846, -0.935], [1.619, 5.866, -0.935], [4.858, 5.233, 0.935], [-1.619, 8.479, 0.935], [1.619, 5.233, 0.935], [1.619, 3.253, 0.935], [-4.858, 5.233, 0.935], [1.619, 8.479, 0.935], [-1.619, 5.233, 0.935], [-1.619, 3.253, 0.935], [3.239, 2.62, 1.87], [-3.239, 5.866, 1.87], [0.0, 2.62, 1.87], [0.0, 0.64, 1.87], [0.0, 7.846, 1.87], [0.0, 5.866, 1.87], [-3.239, 2.62, 1.87], [3.239, 5.866, 1.87], [0.0, 0.008, 3.74], [0.0, 8.479, 3.74], [3.239, 5.233, 3.74], [3.239, 3.253, 3.74], [-3.239, 5.233, 3.74], [-3.239, 3.253, 3.74], [0.0, 5.233, 3.74], [0.0, 3.253, 3.74], [-1.604, 7.857, 4.686], [-1.63, 5.879, 4.651], [1.609, 2.606, 4.618], [-4.853, 5.853, 4.678], [1.613, 7.838, 4.685], [1.628, 5.866, 4.668], [-1.619, 2.622, 4.679], [4.868, 5.866, 4.669], [-1.627, 5.233, 6.493], [4.93, 5.213, 6.514], [-4.838, 5.201, 6.529], [1.664, 5.248, 6.554], [1.573, 3.27, 6.464], [1.61, 8.456, 6.581], [-1.613, 3.255, 6.567], [-1.603, 8.451, 6.596], [-3.324, 7.756, 7.261], [0.007, 5.877, 7.345], [3.247, 7.866, 7.468], [-3.238, 5.797, 7.531], [3.309, 5.9, 7.428], [0.063, 0.696, 7.456], [0.027, 2.669, 7.51], [0.065, 7.89, 7.712], [-0.55, 5.583, 9.181], [0.122, 10.31, 9.24], [2.833, 3.298, 9.099], [3.884, 5.439, 9.217], [-3.252, 5.339, 9.532], [-0.012, 3.521, 9.327], [-3.151, 3.011, 9.487], [-1.858, 8.022, 9.878], [1.713, 5.901, 10.082], [1.511, 7.868, 10.622], [-1.495, 2.946, 10.742], [1.625, 3.986, 10.638], [4.28, 6.609, 11.706], [-4.853, 6.014, 11.379], [-0.479, 7.849, 11.617], [5.375, 4.943, 11.674], [-0.202, 4.338, 11.802], [-1.67, 5.939, 11.98], [2.908, 2.837, 12.995], [-3.813, 4.076, 13.025], [2.487, 6.15, 13.156], [0.118, 7.841, 13.78], [-5.826, 6.133, 14.177], [-0.717, 9.816, 13.694], [0.347, 4.356, 13.886], [-0.561, 2.486, 13.716], [4.252, 4.497, 15.105], [-2.104, 2.589, 15.032], [-2.179, 6.013, 14.997], [-4.656, 4.078, 16.047], [2.008, 2.774, 16.096], [1.713, 6.218, 15.988], [-0.476, 4.378, 17.086], [-0.688, 7.847, 17.072], [-0.418, 0.895, 17.154], [3.419, 4.493, 18.081], [-2.943, 2.606, 18.067], [-3.126, 6.025, 18.012], [0.903, 9.381, 19.065], [1.122, 2.645, 19.115], [0.93, 6.3, 19.014], [-1.337, 4.439, 20.095], [-1.694, 7.862, 20.217], [5.195, 6.063, 20.15]]}}], "notes_on_the_results": {"notes": ["in cell 1 one or more of the contact's atoms have at least four O neighbours, as in their oxide, which the mixed layer's thickness can miss; the barrier is that of this reacted interface", "at electron barriers under 0.37 eV the Fermi level is inside r²SCAN's own conduction band, whose electrons may hold the barrier up", "in its cell the two crystals have mixed, so the interface isn't abrupt: the barrier there is that of the mixed layer found, and not of the contact's own crystal and face, and the interface energy includes the heat of that reaction, as far as this thin cell and short search let it go", "the search could add or remove atoms at the chemical potentials given, as if from a reservoir, and the interface energy includes what that gained; had the two crystals been their only source, with pure elements left over, the same cells would give −2.40 J/m², or less if those elements reacted in turn"]}, "run_times": ["structure search with the learned potential PET-MAD, 2 runs (165 to 180 atoms): 495 to 851 s each on 16 vCPUs (AMD EPYC, Intel Xeon).", "r²SCAN relaxation in our DFT code (165 atoms): 161 s on 16 vCPUs (AMD EPYC).", "r²SCAN single point in our DFT code (165 atoms): 1,029 s on 16 vCPUs (AMD EPYC)."]}